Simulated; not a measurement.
{"formula": "PaBrCl3", "space_group": "C2/m", "property": "orbital make-up of the electronic states", "method": {"name": "r²SCAN+rVV10, with Löwdin's projections of the states", "program": "our DFT code", "known_error": "In our tests on 61 crystals, our DFT code and VASP agreed within 0.05 eV on a centre and 1 point on a share nine times in ten, but another choice of orbitals often changes a share by 10 to 60% of itself, and typically moves a centre by 0.1 eV, or by 0.3 for an early metal's d and 0.7 for a metal's p."}, "notes": ["Our DFT code projects the states on free atoms' orbitals, made orthogonal by Löwdin's method, and our own script averages over energy, so counts and shares are approximate.", "A shell's centre is the mean energy of the middle 80% of its filled states, over all its element's atoms, and its marks are the means around their 10% and 90% points. Its count includes its share of the bonds, so a formally empty shell has one too.", "Energies are from the valence-band top, and states are counted down to −12 eV, or −17 for Pa 6d, Br 4p and Cl 3p. A shell may have gaps between its marks, so its centre is a mean and needn't be a level. Weight in a distant band can pull a mark far out, and the centre too.", "In reality the 5f states of Pa are much changed by spin–orbit coupling and by correlation, which are left out, so their figures are only a rough guide.", "The shares of the highest filled and the lowest empty state are means over any states that are degenerate with them. Those within 0.3 eV can differ, since a flatter band nearby can outweigh that state.", "The rest of the states lies in shells that aren't named, such as most elements' outer s, or in no orbital, as between the atoms. Most metals' empty p shells aren't projected on, so their neighbours' counts and shares take in part of that weight.", "The d shell of Pa is wide enough to take in part of the neighbours' states, so its weight in the filled states can be too high.", "These states are calculated without spin–orbit coupling, which would split Br 4p.", "The remaining notes are on the crystal's structure and ground state.", "Few compounds of Pa have been made, so a missing competing phase is likelier than usual.", "A partly filled 5f shell has several states in r²SCAN, and a calculation can end in one that is up to 0.1 eV per atom above the lowest, with another gap and another ranking of the magnetic orders. An order of the 5f electrons can distort a crystal far more here than it really does: in our tests it strained a cubic one by 3.5%.", "r²SCAN puts the filled 5f levels of protactinium too high and the empty ones too low, so the real gap may be much wider than r²SCAN's, as it was by 1.5 to 2 eV in our tests of three dioxides.", "With spin–orbit coupling a gap in r²SCAN+rVV10 is usually too narrow, so it needn't be nearer the real one than the gap without.", "r²SCAN+rVV10 can choose the wrong magnetic order, or give one to a crystal that really has none."], "caution": "The crystal's structure or ground state is in some doubt; see the notes after the results.", "structure": {"cell": {"a": 11.463, "b": 8.371, "c": 8.618, "beta": 138.49}, "sites": [["Pa", "4i", 0.1257, 0, 0.3695], ["Br", "4i", 0.2145, 0, 0.7757], ["Cl", "4i", 0.1954, 0, 0.1328], ["Cl", "8j", 0.0532, 0.312, 0.3184]], "relaxed_in": "r²SCAN+rVV10", "starting_structure": "a calculated one from the Open Quantum Materials Database"}, "values": {"filled_shells": {"Pa 6d": {"electrons_per_atom": 2.1, "centre_eV": null, "lower_mark_eV": null, "upper_mark_eV": -3.3}, "Pa 5f": {"electrons_per_atom": 1.8, "centre_eV": -1.42, "lower_mark_eV": -4.2, "upper_mark_eV": 0.0}, "Br 4p": {"electrons_per_atom": 5.2, "centre_eV": -3.14, "lower_mark_eV": -4.9, "upper_mark_eV": -2.2}, "Cl 3p": {"electrons_per_atom": 5.2, "centre_eV": -3.99, "lower_mark_eV": -5.4, "upper_mark_eV": -2.8}}, "shares_within_0.3_eV_of_the_valence_band_top_percent": {"Pa 5f": 96, "Cl 3p": 3, "Br 4p": 1, "the rest": 1}, "shares_within_0.3_eV_of_the_conduction_band_bottom_percent": {"Pa 5f": 92, "Cl 3p": 3, "Pa 6d": 2, "Br 4p": 1, "the rest": 1}, "shares_of_the_highest_filled_state_percent": {"Pa 5f": 95, "Cl 3p": 3, "Br 4p": 1, "the rest": 1}, "shares_of_the_lowest_empty_state_percent": {"Pa 5f": 96, "Cl 3p": 2, "Pa 6d": 1, "the rest": 2}}, "ground_state": {"method": "r²SCAN+rVV10", "program": "our DFT code", "energy_above_hull_meV_per_atom": 4, "magnetic_order": "antiferromagnetic"}, "notes_on_the_results": {"notes": ["Part of Pa 6d lies far down, among the s bands, which pull its lower mark down to −16.0 eV, and can pull its centre too, which comes out at −6.54 eV, so neither is given as a value.", "The remaining notes are on the crystal's structure and ground state.", "The ground state's moments on protactinium are the spins alone, without the orbital moments that spin–orbit coupling brings. The real moments on protactinium, and their order, may be quite different, or they may vanish."]}, "run_times": {"this_property": ["Our DFT code, r²SCAN+rVV10 single point with density of states (20 atoms, 75 k-points, 405-point k-mesh for the density of states, spin-polarised): 9.2 min on 16 vCPUs (Intel Xeon)."]}}